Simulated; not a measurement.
{"formula": "GeAs", "space_group": "R3m", "property": "lattice thermal conductivity", "of": {"temperature_K": 300}, "method": {"name": "the phonons' Boltzmann equation with three-phonon, four-phonon and isotope scattering but none by electrons, and wave-like tunnelling between branches, on forces from r²SCAN+rVV10", "program": "The DFT code, phono3py 4.13 and FourPhonon 1.3, with our own scripts for the force constants", "known_error": "In our test of r²SCAN+rVV10 near 300 K on 14 crystals of layers or chains, and none of molecules, it was typically a factor of 1.4 from the measured value, and mostly too high. None of those was a metal or a magnet, or held hydrogen."}, "notes": ["The conductivity is a mean over directions, for the perfect lattice as it is at 0 K, whether or not that survives to this temperature.", "The force constants were fitted to the forces in 150 randomly displaced supercells, without the long-range forces of Born charges, which need a gap.", "Across weak bonds the value is the least sure: in three layered crystals, other random supercells moved it by 11 to 24%, and the ratio of the best direction to the worst by up to 37%.", "The strongest bonds set the cubic forces' share, which says little of a loosely held atom.", "The carriers' medians are weighted by the heat that each mode carries, and that of the free path needn't be the product of the other two. These medians follow whichever modes still carry the heat, so more scattering can raise them.", "The carriers' speed along a direction is only its part that way, and the figures that name no direction are of the mean.", "Branches are counted from the lowest at each wavevector.", "The phonons' mesh has 3,969 wavevectors, and a listed mode's share of the heat is that of all its equivalent wavevectors together. The modes nearest Γ also stand for the longer waves that the mesh misses, so their shares, and those of the lowest frequencies, depend on the mesh.", "The grains' walls are taken to scatter every phonon. The values by axis within one grain include tunnelling.", "An element's sites are numbered in the order in which the structure lists them.", "The heat capacity and the diffusivity too are the vibrations' alone.", "The supercells' electrons are smeared by 0.2 eV, which weakens any anomaly that comes from the Fermi surface.", "Wavevectors q are in the reciprocal axes of the conventional cell."], "caution": "The crystal's structure or ground state is in some doubt; see the notes after the results.", "structure": {"cell": {"a": 3.765, "c": 23.579}, "sites": [["Ge", "3a", 0, 0, 0], ["Ge", "3a", 0, 0, 0.104], ["As", "3a", 0, 0, 0.2858], ["As", "3a", 0, 0, 0.485]], "relaxed_in": "r²SCAN+rVV10", "starting_structure": "a calculated one from the Alexandria database"}, "values": {"conductivity_W_per_m_K": 30, "conductivity_by_axis_W_per_m_K": {"a": 44, "b": 44, "c": 2.9}, "isotopically_pure_conductivity_W_per_m_K": 32, "conductivity_in_100_nm_grains_W_per_m_K": 12, "conductivity_by_axis_within_one_100_nm_grain_W_per_m_K": {"a": 18, "b": 18, "c": 0.96}, "frequency_below_which_heat_is_carried_in_100_nm_grains_cm-1": {"50%": 77, "90%": 120}, "percent_of_heat_by_the_lowest_three_branches_in_100_nm_grains": 63, "lattice_thermal_diffusivity_mm2_per_s": 19, "isochoric_heat_capacity_MJ_per_m3_K": 1.6, "heat_carriers": {"median_free_path_nm": 150, "median_speed_km_per_s": 2.4, "median_lifetime_ps": 54, "percent_of_heat_capacity_that_carries_half_the_heat": 3.3}, "heat_carriers_along_the_best_direction": {"median_speed_km_per_s": 2.0, "median_lifetime_ps": 54, "percent_of_heat_capacity_that_carries_half_the_heat": 2.2}, "heat_carriers_along_the_worst_direction": {"median_speed_km_per_s": 1.2, "median_lifetime_ps": 150, "percent_of_heat_capacity_that_carries_half_the_heat": 0.12}, "frequency_below_which_heat_is_carried_cm-1": {"50%": 62, "90%": 108}, "percent_of_heat_by_frequency_cm-1": {"0 to 20": 8, "20 to 40": 19, "40 to 60": 19, "60 to 80": 25, "80 to 100": 13, "100 to 120": 10, "over 120": 5}, "percent_of_heat_by_branch": {"1": 14, "2": 34, "3": 27, "4": 13, "5": 10, "6": 1, "7 to 12": 1}, "modes_that_carry_the_most_heat": [{"branch": 3, "at": "q = (1/21, 0, 0)", "equivalent_wavevectors": 6, "frequency_cm-1": 25, "speed_km_per_s": 5.0, "lifetime_ps": 330, "percent_of_heat": 3.6}, {"branch": 2, "at": "q = (1/21, 0, 0)", "equivalent_wavevectors": 6, "frequency_cm-1": 15, "speed_km_per_s": 3.0, "lifetime_ps": 660, "percent_of_heat": 2.6}, {"branch": 3, "at": "q = (0, 1/21, 1/3)", "equivalent_wavevectors": 6, "frequency_cm-1": 25, "speed_km_per_s": 4.7, "lifetime_ps": 200, "percent_of_heat": 1.7}, {"branch": 3, "at": "q = (1/21, 1/21, 1/3)", "equivalent_wavevectors": 12, "frequency_cm-1": 43, "speed_km_per_s": 4.6, "lifetime_ps": 100, "percent_of_heat": 1.3}, {"branch": 2, "at": "q = (1/21, 0, 1/3)", "equivalent_wavevectors": 6, "frequency_cm-1": 15, "speed_km_per_s": 2.7, "lifetime_ps": 460, "percent_of_heat": 1.3}, {"branch": 3, "at": "q = (1/21, 0, 1/3)", "equivalent_wavevectors": 6, "frequency_cm-1": 27, "speed_km_per_s": 4.8, "lifetime_ps": 130, "percent_of_heat": 1.2}, {"branch": 3, "at": "q = (1/21, 1/21, 0)", "equivalent_wavevectors": 6, "frequency_cm-1": 42, "speed_km_per_s": 4.7, "lifetime_ps": 130, "percent_of_heat": 0.9}, {"branch": 3, "at": "q = (2/21, 0, 0)", "equivalent_wavevectors": 6, "frequency_cm-1": 49, "speed_km_per_s": 4.7, "lifetime_ps": 120, "percent_of_heat": 0.8}], "heat_capacity_weighted_anharmonic_linewidth_percent_of_frequency": 0.59, "cubic_forces_at_classical_thermal_displacements_percent_of_harmonic": 15, "four_phonon_percent_of_heat_carrying_phonons_scattering": 10, "tunnelling_percent_of_conductivity": 0}, "ground_state": {"method": "r²SCAN+rVV10", "program": "dft", "energy_above_hull_meV_per_atom": 20, "magnetic_order": "none"}, "notes_on_the_results": {"notes": ["In r²SCAN+rVV10 the crystal has no gap, or one of under 0.1 eV. Heat that electrons carry, which is most of a good metal's, is left out, and so is their scattering of phonons. In our test, InAs, InSb and black phosphorus, whose calculated gaps are under 0.1 eV, came within 13% of their measured conductivities. Cu, TiC and θ-TaN came within 15% of the lattice's part in published calculations that have that scattering, but W was 4 times as high. Al was about 2 to 3.5 times as high as published even without it. TiN, HfN, TaC and NbC, which were checked for their high values, were 4 to 9 times as high as published lattice parts.", "The conductivity would be 14% higher without four-phonon scattering, and 11% lower in the relaxation-time approximation.", "Our own correction for the longest sound waves, which phono3py's mesh samples poorly, gives 6% of the conductivity.", "By the fitted force constants, the lowest optical mode at Γ is 58 cm⁻¹, moving the atoms mostly perpendicular to c, with 52% of its kinetic energy on As (26% on As2 and 26% on As1) and 48% on Ge (24% on Ge1 and 24% on Ge2); and the lowest mode of the waves that double the cell, at q = (0, 0, 3/2), is 22 cm⁻¹, moving the atoms mostly perpendicular to c, with 50% of its kinetic energy on As (26% on As1 and 24% on As2) and 50% on Ge (26% on Ge1 and 24% on Ge2). Under 40 cm⁻¹ the fit can be off by tens of cm⁻¹, and can hide a weak instability. A mode can be low because its atoms are heavy, so these shares needn't show which atom is held most loosely.", "A separate calculation of its harmonic spectrum, by frozen waves, found no imaginary mode at its own wavevectors.", "The remaining notes are on the crystal's structure and ground state.", "The crystal's relaxation began in space group Cm with 4 atoms in the primitive cell, and ended within 0.03 Å of the higher symmetry of space group R3m.", "The crystal lies 20 meV per atom above another structure of this formula, one from the Materials Project in space group C2/m.", "The ground state's bands, in r²SCAN+rVV10, touch or overlap only slightly, and that functional can close a real gap."]}, "run_times": {"this_property": ["Drawing of randomly displaced supercells: 1 s on 4 vCPUs (Intel Xeon).", "r²SCAN+rVV10 single point, 154 runs: from 10 s (20 atoms, 36 k-points) to 70 s (32 atoms, 72 k-points) on 16 vCPUs (Intel Xeon), summing to 57 min.", "phono3py and FourPhonon, phonon Boltzmann transport with three-phonon scattering and randomly sampled four-phonon processes, after a fit of force constants to given forces (4 atoms, 3,969 three-phonon q-points): 4.6 min on 16 vCPUs (Intel Xeon).", "Together these used 16 vCPU-hours."]}}